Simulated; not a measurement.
{"formula": "WNi4Ru", "space_group": "F-43m", "property": "Mössbauer parameters", "of": {"nucleus": "99Ru"}, "method": {"name": "r²SCAN", "program": "dft", "known_error": "In our tests its isomer shifts missed 11 measured ones by 0.06 mm/s on average, of a range of 1.9."}, "notes": ["The parameters are for atoms at rest. Velocities are for the γ ray of 89.4 keV.", "The hyperfine field rests on the calculated magnetic order, leaves out its orbital and dipolar parts, which can be as large, and isn't given as a value. In our tests on two oxides, with parallel spins, it was 0.9 and 2.9 times the measured one.", "The isomer shift is against Ru metal, from the density at the nucleus by a straight line that is fitted to the measured shifts of 11 sites. Four of those are complex ions, which we calculated in salts of our own choice.", "The values leave out spin–orbit coupling.", "The remaining notes are on the crystal's structure and ground state.", "The magnetic orders were compared without spin–orbit coupling, which is strong on Ru, and can change which is lowest.", "r²SCAN can give a metal moments that are too large, or that the real one lacks, and can choose the wrong order."], "values": {"sites": {"Ru": {"isomer_shift_mm_per_s": -0.17, "quadrupole_coupling_mm_per_s": 0, "contact_hyperfine_field_T": null}}}, "structure": {"cell": {"a": 6.535}, "sites": [["W", "4a", 0, 0, 0], ["Ni", "16e", 0.6246, 0.6246, 0.6246], ["Ru", "4c", 0.25, 0.25, 0.25]], "relaxed_in": "r²SCAN", "starting_structure": "a calculated one from the Alexandria database"}, "ground_state": {"method": "r²SCAN", "program": "dft", "energy_above_hull_meV_per_atom": 44, "magnetic_order": "ferromagnetic"}, "notes_on_the_results": {"notes": ["At Ru the calculation gives a contact hyperfine field of −11.2 T, counted as positive along the crystal's net spin moment.", "By Löwdin's projections, Ru's d orbitals hold 7.38 electrons. These counts move charge from anions to cations, so they compare only between sites with like neighbours, and to about 0.03 electron."]}, "run_times": {"this_property": ["r²SCAN single point with electric field gradients (6 atoms, 18×18×18 k-mesh, spin-polarised): 44 s on 16 vCPUs (Intel Xeon).", "r²SCAN single point with electric field gradients (6 atoms, 14×14×14 k-mesh, spin-polarised): 2.4 min on 4 vCPUs (Intel Xeon).", "r²SCAN single point (6 atoms, 12×12×12 k-mesh, spin-polarised): 1.9 min on 4 vCPUs (Intel Xeon).", "Together these used 29 vCPU-minutes."]}}